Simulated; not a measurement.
{"formula": "Y4In2O", "space_group": "P2_1/m", "property": "vacancy", "of": {"defect": "Y vacancy", "site": ["Y", "4f", 0.464, 0.5024, 0.7236], "charge": 0}, "method": {"name": "r²SCAN supercell, relaxed in a fixed cell", "program": "dft", "known_error": "In 25 pure metals the vacancy's energy was 0.3 eV from the measured one on average and up to 1.1 eV off; no alloy or metallic compound was checked, and of magnetic compounds only two oxides, whose O vacancies were 0.3 and 0.9 eV too high."}, "notes": ["It is in a ferromagnetic supercell of 56 atoms that repeats every 11.4 Å.", "In the compound the chemical potential of Y is at most its element's, and wherever it is lower, the vacancy costs less by as much.", "An element's sites are numbered in the order in which the structure lists them."], "caution": "The crystal's structure or ground state is in some doubt; see the notes after the results.", "structure": {"cell": {"a": 6.37, "b": 6.851, "c": 9.068, "beta": 110.67}, "sites": [["Y", "2e", 0.0807, 0.25, 0.3513], ["Y", "2e", 0.1311, 0.25, 0.9497], ["Y", "4f", 0.464, 0.5024, 0.7236], ["In", "2e", 0.6926, 0.25, 0.0268], ["In", "2e", 0.8115, 0.25, 0.5873], ["O", "2e", 0.2984, 0.25, 0.208]], "relaxed_in": "r²SCAN", "starting_structure": "a calculated one from the Alexandria database"}, "values": {"formation_energy_with_its_atom_put_in_its_element_eV": 2.57, "the_same_with_no_atom_moved_eV": 3.09, "element_as": "hcp Y (space group P6_3/mmc, ferromagnetic in r²SCAN, unlike the real metal; the moments lower that metal by about 40 meV per Y atom)", "change_of_net_moment_muB": -0.5}, "ground_state": {"method": "r²SCAN", "program": "dft", "energy_above_hull_meV_per_atom": 40, "magnetic_order": "ferromagnetic", "kind_of_order_is_decided_in_this_method": false}, "notes_on_the_results": {"notes": ["Of the sites that DFT relaxed, the cheapest is Y3.", "Relaxing moves the nearest atom, O, by 0.25 Å outwards.", "A learned potential (PET-OMat) gave DFT its first guesses, and found no other low minimum by pushing the atoms around this vacancy. Also relaxed: Y2, 0.47 eV higher (its largest move is O's 0.30 Å); Y1, 0.49 eV higher (its largest move is In's 0.44 Å). That comparison is only on the relaxation's coarser k-points.", "The remaining notes are on the crystal's structure and ground state.", "The magnetic order is undecided, since a rougher run with opposed spins, which are slight within the atomic spheres, ended near or below parallel spins and wasn't followed up. DFT often gives a metal weak moments that the real one lacks, so this one's may not be real."]}, "run_times": {"this_property": ["The learned potential PET-OMat, relaxations of a supercell with a vacancy (55 atoms, 3 defect positions): 47 s on 16 vCPUs (AMD EPYC).", "r²SCAN relaxation in a fixed cell, 5 runs (12 k-points, spin-polarised): from 95 s (55 atoms, 6 steps) to 11 min (55 atoms, 9 steps) on 16 vCPUs, summing to 27 min.", "r²SCAN single point, 5 runs (spin-polarised): from 2.0 min (14 atoms, 400 k-points) to 30 min (55 atoms, 100 k-points) on 16 vCPUs (Intel Xeon), summing to 44 min.", "r²SCAN single point (14 atoms, 48 k-points, spin-polarised): 98 s on 4 vCPUs (Intel Xeon).", "Together these used 19 vCPU-hours.", "Its runs, timed or not, include those on the perfect crystal, but not any shared ones behind its element's energy."]}}